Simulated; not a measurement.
{"title": "Diffusion of N through RuTi, as an interstitial", "series": ["Light impurities in RuTi, between the sites", "N in intermetallic compounds, between the sites"], "method": "Plane-wave PAW DFT in VASP 6.6.1, in a neutral periodic cell of the ideal crystal, of fixed size, with no spin–orbit coupling. The supercells have no spin, though PBEsol tested the guest's main structures for a moment. The learned potentials PET-OMat-S 1.0 and PET-MAD-S 1.6 proposed structures and shaped the optimiser's steps, and give none of the values. r²SCAN relaxed them with quicker settings: a coarse 2×2×2 k-mesh, a smearing of 0.2 eV, a cutoff of 400 eV, and softer PAW datasets, some with fewer semicore shells. Those also gave the guest's force constants, by central differences with the host held still. Its final energies are single points at 500 eV, with the recommended or harder datasets, on a 5×5×5 mesh in the coarse mesh's density (Harris's energy), extrapolated from a smearing of 0.1 eV to none. For those each structure was given any symmetry that it had within 0.1 Å, and stretched to those datasets' lattice, which was relaxed at 800 eV. r²SCAN+rVV10, PBEsol and RPBE gave single points at those structures on the coarse mesh, stretched to each one's own lattice (for r²SCAN+rVV10 only to first order, by the pressure), and take r²SCAN's correction for the mesh and its force constants. Each relaxed its own gases and elements.", "search": "Between them the potentials found 10 forms and tried 58 paths. r²SCAN's runs on those that could matter numbered 3 for single points, 1 for relaxations and 1 for searches for saddles. Each new saddle that converged was followed down to its ends. Twenty random cases were searched again, harder and from another seed but with the same potentials. They gave no path that was over 0.02 eV (1%) lower. The guest may push out a host atom that stays near, but the crystal has no other defect. In a real film, grain boundaries are often much faster than the lattice.", "definitions": "A migration barrier is the highest saddle of the lowest path found on which the guest can travel without end in those directions, over its lowest form. Directions are on the conventional cell's three axes. The diffusivity is a lone interstitial's, from harmonic transition-state theory for each hop found, summed over the crystal's network of them. It counts only the guest's own vibrations, and leaves out the host's, tunnelling, recrossing, expansion, melting and changes of phase. The theory fails where a barrier is under a few kT, and an error of 0.1 eV is 0.75 decades at 400 °C. The activation energy and D₀ are those of the tangent to ln D against 1/kT. The permeability is the interstitials' steady flux times a film's thickness, with 1 bar of each named gas on one side and no guest on the other. It assumes a dilute solution, surfaces in equilibrium with the gases, and that no compound of the guest forms, so under a reactive gas it's only a coefficient, to be scaled down to the guest's real activity. A relaxation volume is the defect's swelling of the crystal at a fixed shape: the rise in the cell's pressure times its volume, over the bulk modulus for an even scaling of the perfect crystal. A free crystal's can differ much where the crystal is anisotropic or its atoms shift under pressure, and a small one even in sign. The strain energy is roughly what the even swelling would release, and hasn't been taken off.", "known_errors": "The main method was set against measurements of B, C, N or O in compounds: 1 of its activation energies was off by 8% (0.17 eV too high). That had too few cases for a verdict. Any other quantity here is unchecked. In tests, a still finer mesh moved barriers by up to 0.04 eV (3%) in eight cases, harder datasets at 600 eV by up to 0.01 eV (1%) in six, and a self-consistent density by as much in five. The fine mesh's own correction can be 0.2 eV (about 10%), so the path that the coarse one chose may not be quite the lowest. The cell's size wasn't tested. Relaxation volumes come from the coarse mesh, and were up to 12% off for five interstitials, and probably about 20% for copper's vacancy, though one doubtful test gave 50%. A hop that seemed to lie well under the highest had only one single point, which can miss its top.", "host": {"name": "RuTi", "structure": "CsCl type", "space_group": "Pm-3m (221)", "r²SCAN lattice constants, Å": [3.072, 3.072, 3.072], "r²SCAN bulk modulus, under a uniform stretch with no relaxation, GPa": 229, "supercell": "108 sites, about 13 Å or more from their images", "formation energy, eV per atom": {"r²SCAN": -0.85, "r²SCAN+rVV10": -0.85, "PBEsol": -0.75, "RPBE": -0.74}, "r²SCAN mean Bader charges, e": {"Ru": -1.43, "Ti": 1.43}}, "traps": "In r²SCAN, the Ru vacancy binds this guest by 1.72 eV. In r²SCAN, the Ti vacancy binds this guest by 0.42 eV. That vacancy isn't a plain one: with the guest a host atom takes another element's site. Such traps lower the effective diffusivity, but not the steady permeation by interstitials.", "values": {"migration barrier in all three dimensions, eV": {"static": {"r²SCAN": 2.03, "r²SCAN+rVV10": 2.03, "PBEsol": 1.93, "RPBE": 1.82}, "with zero-point energies": {"r²SCAN": 2.0, "r²SCAN+rVV10": 2.01, "PBEsol": 1.9, "RPBE": 1.79}}, "agreement": "r²SCAN, r²SCAN+rVV10, PBEsol and RPBE put the lowest static barrier from 1.82 to 2.03 eV, a spread of 10% of r²SCAN's value.", "diffusivity": {"log₁₀ D, with D in m²/s": {"100 °C": {"r²SCAN": -33.8, "r²SCAN+rVV10": -33.9, "PBEsol": -32.4, "RPBE": -31.0}, "400 °C": {"r²SCAN": -21.6, "r²SCAN+rVV10": -21.7, "PBEsol": -20.9, "RPBE": -20.0}, "800 °C": {"r²SCAN": -16.0, "r²SCAN+rVV10": -16.0, "PBEsol": -15.5, "RPBE": -15.0}}, "activation energy at 400 °C, eV": {"r²SCAN": 2.02, "r²SCAN+rVV10": 2.03, "PBEsol": 1.92, "RPBE": 1.81}, "log₁₀ D₀ at 400 °C, with D₀ in m²/s": {"r²SCAN": -6.5, "r²SCAN+rVV10": -6.5, "PBEsol": -6.5, "RPBE": -6.5}}, "log₁₀ of the permeability, in atoms m⁻¹ s⁻¹": {"under N₂": {"100 °C": {"r²SCAN": -6.4, "r²SCAN+rVV10": -5.4, "PBEsol": -2.6, "RPBE": -9.1}, "400 °C": {"r²SCAN": 4.5, "r²SCAN+rVV10": 5.1, "PBEsol": 6.6, "RPBE": 3.0}, "800 °C": {"r²SCAN": 9.7, "r²SCAN+rVV10": 10.0, "PBEsol": 11.0, "RPBE": 8.7}}, "under NH₃ and H₂": {"100 °C": {"r²SCAN": -9.7, "r²SCAN+rVV10": -8.7, "PBEsol": -9.1, "RPBE": -10.2}, "400 °C": {"r²SCAN": 5.3, "r²SCAN+rVV10": 5.8, "PBEsol": 5.6, "RPBE": 5.0}, "800 °C": {"r²SCAN": 12.4, "r²SCAN+rVV10": 12.8, "PBEsol": 12.6, "RPBE": 12.2}}}}, "the lowest form, in r²SCAN": {"form": "The guest lies 1.53 Å from the nearest site, which is one of Ru.", "guest's nearest atoms' distances, Å": {"Ru": [1.93, 1.93], "Ti": [2.09, 2.09, 2.09, 2.09]}, "guest's Bader charge, e": -1.53, "guest's Bader volume, Å³": 8.8, "quanta of the guest's vibrations, meV": [46, 46, 109], "relaxation volume, Å³": 8.7, "strain energy of the fixed cell, eV": 0.03, "atoms around the guest (x y z from it, Å)": "Ru 0.00 0.00 1.93; Ru 0.00 0.00 -1.93; Ti -1.48 -1.48 0.00; Ti 1.48 1.48 0.00; Ti -1.48 1.48 0.00; Ti 1.48 -1.48 0.00; Ru -3.07 0.00 -1.57; Ru 0.00 -3.07 -1.57; Ru -3.07 0.00 1.57; Ru 0.00 -3.07 1.57; Ru 0.00 3.07 -1.57; Ru 3.07 0.00 -1.57; Ru 0.00 3.07 1.57; Ru 3.07 0.00 1.57"}, "the highest saddle for travel in all three dimensions, in r²SCAN": {"on a hop in which": "the guest moves 1.53 Å", "form": "The guest lies 1.56 Å from the nearest site, which is one of Ti.", "guest's nearest atoms' distances, Å": {"Ti": [1.86, 1.86], "Ru": [2.05, 2.05, 2.39, 2.39]}, "guest's Bader charge, e": -1.32, "guest's Bader volume, Å³": 8.6, "quanta of the guest's vibrations across the path, meV": [48, 103], "relaxation volume, Å³": 9.8, "strain energy of the fixed cell, eV": 0.04, "atoms around the guest (x y z from it, Å)": "Ti 0.31 -1.83 0.00; Ti 0.31 1.83 0.00; Ru -1.21 0.00 -1.65; Ru -1.21 0.00 1.65; Ru 1.82 0.00 1.56; Ru 1.82 0.00 -1.56; Ti -2.78 1.55 0.00; Ti -2.78 -1.55 0.00; Ti 0.29 1.56 3.10; Ti 0.29 -1.56 3.10; Ti 0.29 1.56 -3.10; Ti 0.29 -1.56 -3.10"}, "path": {"about": "These hops can be repeated without end, with any steps between forms that differ by under 0.35 Å, which are taken to have no barrier and aren't listed. Energies here are r²SCAN's with the quicker settings, which can be 0.1 eV or more off, over form A, which is the lowest. A form with no energy wasn't fully relaxed in DFT, and its shape may be a learned potential's.", "forms": {"A": {"energy, eV": 0.0, "form": "The guest lies 1.53 Å from the nearest site, which is one of Ru.", "guest's nearest atoms' distances, Å": {"Ru": [1.93, 1.93], "Ti": [2.09, 2.09, 2.09, 2.09]}}, "B": {"energy, eV": null, "form": "The guest lies 1.53 Å from the nearest site, which is one of Ti.", "guest's nearest atoms' distances, Å": {"Ti": [1.87, 1.87], "Ru": [2.16, 2.17, 2.17, 2.17]}}}, "hops": [{"from": "A", "to": "B", "in which": "the guest moves 1.53 Å", "top, eV": 1.95}, {"from": "B", "to": "A", "in which": "the guest moves 1.53 Å", "top, eV": 1.95}]}, "run_times": ["a perfect crystal, relaxed in r²SCAN in VASP, 4 runs (2 atoms): 64 to 251 s each on 32 vCPUs (AMD EPYC).", "a perfect crystal, relaxed in PBEsol in VASP, 3 runs (2 atoms): 33 to 151 s each on 32 vCPUs (AMD EPYC, Intel Xeon).", "a perfect crystal, relaxed in RPBE in VASP, 3 runs (2 atoms): 52 to 138 s each on 32 vCPUs (AMD EPYC).", "a perfect crystal, relaxed in r²SCAN+rVV10 in VASP, 3 runs (2 atoms): 94 to 262 s each on 32 vCPUs (AMD EPYC, Intel Xeon).", "a reference gas, relaxed in r²SCAN in VASP, with its vibrations, 3 runs (2 to 4 atoms): 197 to 542 s each on 16 vCPUs (AMD EPYC).", "a reference gas, relaxed in PBEsol in VASP, with its vibrations, 3 runs (2 to 4 atoms): 131 to 211 s each on 16 vCPUs (AMD EPYC).", "a reference gas, relaxed in RPBE in VASP, with its vibrations, 3 runs (2 to 4 atoms): 90 to 210 s each on 16 vCPUs (AMD EPYC).", "a reference gas, relaxed in r²SCAN+rVV10 in VASP, with its vibrations, 3 runs (2 to 4 atoms): 550 to 1,448 s each on 16 vCPUs (AMD EPYC).", "single points in r²SCAN and r²SCAN+rVV10 in VASP, with Bader charges by critic2, and r²SCAN's levels on the fine mesh, 3 runs (108 to 109 atoms): 6,029 to 7,514 s each on 32 vCPUs (AMD EPYC).", "a PBEsol single point in VASP, on the coarse mesh, 3 runs (108 to 109 atoms): 1,054 to 1,558 s each on 16 vCPUs (AMD EPYC, Intel Xeon).", "a RPBE single point in VASP, on the coarse mesh, 3 runs (108 to 109 atoms): 997 to 1,198 s each on 16 vCPUs (AMD EPYC, Intel Xeon).", "a search for forms and paths with the learned potential PET-OMat-S 1.0, which only proposes structures (109 atoms): 670 s on 8 vCPUs (AMD EPYC).", "a search for forms and paths with the learned potential PET-MAD-S 1.6, which only proposes structures (109 atoms): 797 s on 8 vCPUs (AMD EPYC).", "the choice of the next runs, with any further paths from the learned potential PET-OMat-S 1.0, 3 runs: 1 to 2 s each on 4 vCPUs (AMD EPYC).", "a r²SCAN single point in VASP, to screen a proposed structure, 3 runs (109 atoms): 1,195 to 1,490 s each on 16 vCPUs (AMD EPYC, Intel Xeon).", "a r²SCAN relaxation in VASP, with the guest's force constants (109 atoms): 3,885 s on 32 vCPUs (AMD EPYC).", "a r²SCAN search for a saddle in VASP, with the guest's force constants and a descent to its ends (109 atoms): 9,248 s on 32 vCPUs (AMD EPYC).", "PBEsol single points in VASP, with and without spin, 2 runs (109 atoms): 2,259 to 2,405 s each on 16 vCPUs (AMD EPYC)."]}